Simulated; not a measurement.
{"formula": "AlMo4S8", "space_group": "F-43m", "property": "Bader charges", "method": {"name": "r²SCAN, with Bader's analysis of the density", "program": "our DFT code", "known_error": "In our tests on over 100 crystals, our DFT code's and VASP's mean charges of an element differed by 0.01 e in the median, and by about 0.3 e at most, in perchlorates, where our DFT code's match a calculation with all the electrons."}, "notes": ["Sites are numbered by element in the order of the structure's list, and are given only where an element's atoms differ by 0.05 e or more.", "A Bader charge is not an oxidation state: in a salt it's usually smaller, and in an alloy it also counts how the atoms share the space.", "Our own script averages the atoms' charges, and gives any maximum of the density on a bond between two like atoms of a non-metal or metalloid to those atoms.", "The remaining notes are on the crystal's structure and ground state.", "r²SCAN can choose the wrong magnetic order, or give one to a crystal that really has none."], "caution": "The crystal's structure or ground state is in some doubt; see the notes after the results.", "values": {"mean_charges_e": {"Al": 2.33, "Mo": 1.28, "S": -0.93}, "charges_of_unlike_sites_e": {"S1": -1.16, "S2": -0.7}, "mean_basin_volumes_Å3": {"Al": 5.4, "Mo": 12.8, "S": 22.2}}, "structure": {"cell": {"a": 9.786}, "sites": [["Al", "4a", 0, 0, 0], ["Mo", "16e", 0.3984, 0.3984, 0.3984], ["S", "16e", 0.134, 0.134, 0.134], ["S", "16e", 0.6332, 0.6332, 0.6332]], "relaxed_in": "r²SCAN", "starting_structure": "a measured one from the Crystallography Open Database"}, "ground_state": {"method": "r²SCAN", "program": "our DFT code", "energy_above_hull_meV_per_atom": 0, "magnetic_order": "ferromagnetic", "kind_of_order_is_decided_in_this_method": false}, "notes_on_the_results": {"notes": ["The remaining notes are on the crystal's structure and ground state.", "The magnetic order is undecided, since the lowest states are too close to rank with confidence.", "A distortion to a lower symmetry strains the crystal by up to 1.2% and shifts atoms by up to 0.05 Å, which is averaged out in the structure that is given.", "In r²SCAN, a gap as narrow as this crystal's is often half the real one, or less."]}, "run_times": {"this_property": ["Our DFT code, r²SCAN single point with Bader charges (13 atoms, 243 k-points, spin-polarised): 27 s on 16 vCPUs (AMD EPYC)."]}}